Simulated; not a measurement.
{"formula": "Ag2Cr3TaS8", "space_group": "P1", "property": "electric field gradients and quadrupole couplings", "method": {"name": "r²SCAN", "program": "dft", "known_error": "In our tests on 74 crystals, none a known magnet or with a U, 83 quadrupole couplings lay typically 10% from the measured ones, but small ones can be far off, and in four salts with nearly degenerate d orbitals Fe's Mössbauer splittings were mostly 1.6 to 3 times too large."}, "notes": ["The gradients are for atoms at rest. Vzz is the tensor's principal value of largest size. A coupling is the size of eQVzz/h, for the isotope's tabulated quadrupole moment Q (Stone, IAEA, INDC(NDS)-0833, 2021). A site's number counts its element's sites in the structure's order.", "Spin–orbit coupling is left out, which can move the gradients at and beside Ta. In our tests it moved some heavy elements' by next to nothing, and Bi's in Bi₂Se₃ by over half.", "The gradients are those of the magnetic state, whose order, uneven filling of the orbitals or slight distortion can give a site a gradient or an asymmetry that the structure's symmetry forbids. Where it makes a site's atoms differ, the largest is given. An NQR line leaves out the hyperfine field of that order, which would split it.", "The remaining notes are on the crystal's structure and ground state.", "r²SCAN can choose the wrong magnetic order, or give one to a crystal that really has none."], "caution": "Some of these results are doubtful; see the notes after them.", "values": {"sites": {"Ag1": {"Vzz_1e21_V_per_m2": -11.3, "asymmetry": 0.34}, "Ag2": {"Vzz_1e21_V_per_m2": -12.9, "asymmetry": 0.53}, "Ag3": {"Vzz_1e21_V_per_m2": -20.6, "asymmetry": 0.08}, "Ag4": {"Vzz_1e21_V_per_m2": -21.0, "asymmetry": 0.04}, "Cr1": {"Vzz_1e21_V_per_m2": 1.55, "asymmetry": 0.66, "isotope": "53Cr", "quadrupole_coupling_size_MHz": 5.64, "highest_NQR_line_MHz": 3.02}, "Cr2": {"Vzz_1e21_V_per_m2": 1.52, "asymmetry": 0.68, "isotope": "53Cr", "quadrupole_coupling_size_MHz": 5.51, "highest_NQR_line_MHz": 2.96}, "Cr3": {"Vzz_1e21_V_per_m2": 0.9, "asymmetry": 0.66, "isotope": "53Cr", "quadrupole_coupling_size_MHz": 3.26, "highest_NQR_line_MHz": 1.74}, "Cr4": {"Vzz_1e21_V_per_m2": 1.15, "asymmetry": 0.99, "isotope": "53Cr", "quadrupole_coupling_size_MHz": 4.17, "highest_NQR_line_MHz": 2.4}, "Cr5": {"Vzz_1e21_V_per_m2": 0.98, "asymmetry": 0.38, "isotope": "53Cr", "quadrupole_coupling_size_MHz": 3.54, "highest_NQR_line_MHz": 1.81}, "Cr6": {"Vzz_1e21_V_per_m2": 1.32, "asymmetry": 0.77, "isotope": "53Cr", "quadrupole_coupling_size_MHz": 4.8, "highest_NQR_line_MHz": 2.63}, "Ta1": {"Vzz_1e21_V_per_m2": 7.39, "asymmetry": 0.83, "isotope": "181Ta", "quadrupole_coupling_size_MHz": 566, "highest_NQR_line_MHz": 112}, "Ta2": {"Vzz_1e21_V_per_m2": -5.38, "asymmetry": 0.99, "isotope": "181Ta", "quadrupole_coupling_size_MHz": 413, "highest_NQR_line_MHz": 79.2}, "S1": {"Vzz_1e21_V_per_m2": 2.58, "asymmetry": 0.57, "Vzz_axis": "towards a neighbouring Ag", "isotope": "33S", "quadrupole_coupling_size_MHz": 4.33, "highest_NQR_line_MHz": 2.28}, "S2": {"Vzz_1e21_V_per_m2": 3.24, "asymmetry": 0.12, "Vzz_axis": "towards a neighbouring Ag", "isotope": "33S", "quadrupole_coupling_size_MHz": 5.43, "highest_NQR_line_MHz": 2.72}, "S3": {"Vzz_1e21_V_per_m2": -2.61, "asymmetry": 0.08, "Vzz_axis": "at 64° to its shortest bond (to Cr)", "isotope": "33S", "quadrupole_coupling_size_MHz": 4.39, "highest_NQR_line_MHz": 2.2}, "S4": {"Vzz_1e21_V_per_m2": -1.9, "asymmetry": 0.43, "Vzz_axis": "at 47° to its shortest bond (to Cr)", "isotope": "33S", "quadrupole_coupling_size_MHz": 3.19, "highest_NQR_line_MHz": 1.64}, "S5": {"Vzz_1e21_V_per_m2": 3.05, "asymmetry": 0.58, "Vzz_axis": "towards a neighbouring Ag", "isotope": "33S", "quadrupole_coupling_size_MHz": 5.12, "highest_NQR_line_MHz": 2.7}, "S6": {"Vzz_1e21_V_per_m2": -3.2, "asymmetry": 0.74, "Vzz_axis": "at 79° to its shortest bond (to Cr)", "isotope": "33S", "quadrupole_coupling_size_MHz": 5.37, "highest_NQR_line_MHz": 2.92}, "S7": {"Vzz_1e21_V_per_m2": -3.97, "asymmetry": 0.73, "Vzz_axis": "at 81° to its shortest bond (to Cr)", "isotope": "33S", "quadrupole_coupling_size_MHz": 6.67, "highest_NQR_line_MHz": 3.62}, "S8": {"Vzz_1e21_V_per_m2": 2.37, "asymmetry": 0.8, "Vzz_axis": "towards a neighbouring Ag", "isotope": "33S", "quadrupole_coupling_size_MHz": 3.97, "highest_NQR_line_MHz": 2.19}, "S9": {"Vzz_1e21_V_per_m2": -3.12, "asymmetry": 0.89, "Vzz_axis": "at 72° to its shortest bond (to Cr)", "isotope": "33S", "quadrupole_coupling_size_MHz": 5.24, "highest_NQR_line_MHz": 2.94}, "S10": {"Vzz_1e21_V_per_m2": -5.42, "asymmetry": 0.39, "Vzz_axis": "towards a neighbouring Ta", "isotope": "33S", "quadrupole_coupling_size_MHz": 9.1, "highest_NQR_line_MHz": 4.67}, "S11": {"Vzz_1e21_V_per_m2": 2.87, "asymmetry": 0.49, "Vzz_axis": "at 52° to its shortest bond (to Cr)", "isotope": "33S", "quadrupole_coupling_size_MHz": 4.82, "highest_NQR_line_MHz": 2.51}, "S12": {"Vzz_1e21_V_per_m2": -4.82, "asymmetry": 0.43, "Vzz_axis": "towards a neighbouring Ta", "isotope": "33S", "quadrupole_coupling_size_MHz": 8.1, "highest_NQR_line_MHz": 4.17}, "S13": {"Vzz_1e21_V_per_m2": 3.78, "asymmetry": 0.04, "Vzz_axis": "towards a neighbouring Ag", "isotope": "33S", "quadrupole_coupling_size_MHz": 6.34, "highest_NQR_line_MHz": 3.17}, "S14": {"Vzz_1e21_V_per_m2": -4.93, "asymmetry": 0.21, "Vzz_axis": "towards a neighbouring Ta", "isotope": "33S", "quadrupole_coupling_size_MHz": 8.28, "highest_NQR_line_MHz": 4.17}, "S15": {"Vzz_1e21_V_per_m2": 2.67, "asymmetry": 0.05, "Vzz_axis": "towards a neighbouring Ag", "isotope": "33S", "quadrupole_coupling_size_MHz": 4.48, "highest_NQR_line_MHz": 2.24}, "S16": {"Vzz_1e21_V_per_m2": -4.4, "asymmetry": 0.31, "Vzz_axis": "towards a neighbouring Ta", "isotope": "33S", "quadrupole_coupling_size_MHz": 7.38, "highest_NQR_line_MHz": 3.75}}}, "structure": {"cell": {"a": 6.041, "b": 6.917, "c": 14.213, "alpha": 81.85, "beta": 86.33, "gamma": 89.64}, "sites": [["Ag", "1a", 0, 0, 0], ["Ag", "1a", 0.0706, 0.5586, 0.9934], ["Ag", "1a", 0.261, 0.8798, 0.479], ["Ag", "1a", 0.7626, 0.6725, 0.4789], ["Cr", "1a", 0.3855, 0.6013, 0.7364], ["Cr", "1a", 0.4749, 0.7097, 0.2203], ["Cr", "1a", 0.8823, 0.861, 0.7361], ["Cr", "1a", 0.8913, 0.3488, 0.7357], ["Cr", "1a", 0.9662, -0.0295, 0.2211], ["Cr", "1a", 0.9756, 0.4557, 0.2231], ["Ta", "1a", 0.4293, 0.1238, 0.7385], ["Ta", "1a", 0.5033, 0.2367, 0.2201], ["S", "1a", 0.0361, 0.5784, 0.8257], ["S", "1a", 0.0472, 0.0767, 0.8298], ["S", "1a", 0.152, 0.7376, 0.1306], ["S", "1a", 0.1601, 0.2438, 0.1226], ["S", "1a", 0.233, 0.8788, 0.6454], ["S", "1a", 0.2328, 0.3808, 0.64], ["S", "1a", 0.2889, 0.4353, 0.3187], ["S", "1a", 0.2916, 0.9348, 0.3105], ["S", "1a", 0.5386, 0.8237, 0.8334], ["S", "1a", 0.5504, 0.331, 0.8404], ["S", "1a", 0.6501, -0.0109, 0.1232], ["S", "1a", 0.6646, 0.4994, 0.117], ["S", "1a", 0.734, 0.6318, 0.6464], ["S", "1a", 0.7434, 0.1374, 0.6313], ["S", "1a", 0.7926, 0.6893, 0.3114], ["S", "1a", 0.7933, 0.1841, 0.3251]], "relaxed_in": "r²SCAN", "starting_structure": "a calculated one from the Alexandria database"}, "ground_state": {"method": "r²SCAN", "program": "dft", "energy_above_hull_meV_per_atom": 8, "magnetic_order": "antiferromagnetic"}, "notes_on_the_results": {"notes": ["By Löwdin's projections, S10's p orbital along the axis of Vzz holds 1.57 electrons, and the two across it 1.50 each on average; S12's p orbital along the axis of Vzz holds 1.58 electrons, and the two across it 1.50 each on average; S14's p orbital along the axis of Vzz holds 1.58 electrons, and the two across it 1.50 each on average. These counts move charge from anions to cations, so they compare only between sites with like neighbours, and to about 0.03 electron. In our tests an imbalance of under 0.2 electron followed the gradient poorly.", "Where the asymmetry is near 1, Vzz's sign and axis say little.", "The remaining notes are on the crystal's structure and ground state.", "The crystal's relaxation moved far from the starting structure.", "The crystal lies 8 meV per atom above another structure of this formula, one from the Materials Project in space group Pmna.", "Without a U, the gap in r²SCAN of a compound with moments on an open d shell can be several times too narrow."]}, "run_times": {"this_property": ["r²SCAN single point with electric field gradients (56 atoms, 32 k-points, spin-polarised): 4.5 min on 16 vCPUs (AMD EPYC).", "r²SCAN single point (56 atoms, 32 k-points, spin-polarised): 8.7 min on 16 vCPUs (Intel Xeon).", "Together these used 3.5 vCPU-hours."]}}